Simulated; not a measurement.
{"property": "capture of carriers at a defect's level", "host": "bixbyite In₂O₃", "formula": "In2O3", "space_group": "Ia-3", "defect": "N on a site of O next to an interstitial H", "symbol": "N_O–H_i", "level": "(+1/0)", "method": "Every value is calculated by DFT, and not measured, in our plane-wave PAW DFT code. Each is under its method's name: the screened hybrid HSE06; DD-r²SCAN, which is r²SCAN with a share of 1/ε∞ = 0.232 of unscreened exact exchange; the middle-range hybrid HISS; or plain r²SCAN, whose gap is too narrow. The cell has 160 sites, on r²SCAN's lattice, with one mean-value k-point and smooth cutoffs centred on 510 eV (HSE06 and HISS) and 540 eV (DD-r²SCAN and r²SCAN). Each charge's start came from a search of many sites, shapes and spins in r²SCAN and HSE06, on an earlier build. HSE06 relaxed those starts. To find two states that a downhill path joins, one charge's structure is then given the other charge and relaxed. Each method relaxed both states at those spins, and followed each along the line through the minima, with closed shells kept unpolarised. Lower electronic states were searched for at both minima's structures, and not at the other points. The points take a looser SCF tolerance than the default, which moved a test's energy by under 0.2 meV. Where the carrier leaves its orbital on the defect, the difference of the two curves is extended as a straight line. Levels have Kumagai and Oba's correction (Phys. Rev. B 89, 195205), and count from that method's own band edges. The ions beyond the cell are added, as a second vibration that a point charge displaces, to the relaxation energies, Huang–Rhys factors, light, barriers and cross-sections. Cross-sections follow Alkauskas, Yan and Van de Walle (Phys. Rev. B 90, 075202), on each method's anharmonic curves. All take HSE06's electron–phonon coupling with the bands within 26 meV of the edge, uncorrected for the cell's charge, and a point charge's Sommerfeld factor at HSE06's harmonic mean mass. That analysis is by our own code. There is no spin–orbit coupling, dispersion term, vibrational entropy or narrowing of the gap by vibrations.", "lab_check": {"result": "This kind missed most of the marks that were set before it was compared with measurements. Only its levels passed. The figures are HSE06's, mostly for Si, Ge and GaN, and no gate oxide or silicon nitride was checked.", "levels": "Passed in HSE06 and DD-r²SCAN, and missed in the other two. 55 of 57 were found, and missed by 0.13 eV on average (10% of the gap), and by up to 0.67. DD-r²SCAN's missed by 0.13, HISS's by 0.18 and r²SCAN's by 0.28. Differences within a host missed by 0.14 eV, which is 90% of their mean size, though those over 0.2 eV had the right sign in 93% of pairs. The only three in oxides (Ga₂O₃ and ZnO) were all about 0.4 eV too shallow (34 to 71% of their depth). HSE06's gaps of GaN and AlN are 8% too narrow, and the other hybrids' 5 to 16% too wide. Oxides' gaps may be further off.", "relaxation_energies": "Missed. 20 were too large by 0.17 eV on average (53% of the measured mean), as an offset and not a factor, and the other hybrids' were larger still. In GaN about 0.07 eV of that comes from how the measured ones are defined. Changes within a host were good to 28%, and those over 0.1 eV had the right sign in 96% of pairs. Ten phonon energies were 37% too low, largely as they leave out the ions beyond the cell.", "light": "Missed. All 16 energies were too low, by 0.45 eV on average (17%; DD-r²SCAN's missed by 12% and HISS's by 11%) and by up to 1.3 in ZnO, though changes over 0.2 eV within a host all had the right sign. Ten widths in GaN were within 11% on average, but their order was unreliable.", "cross_sections": "Missed badly. 30 of 44 got a value. The 16 that release under three times their relaxation energy were off by a median factor of 10, and by up to 10⁵. The other 14 were off by a median factor of about 6,000, and by up to 10¹⁰ or more, nearly all too low, as were all 7 at attractive centres.", "barriers": "Missed. The cross-sections' own had a value for only 11, which missed by 0.02 eV on average, or as much as their size. Of the 16 classical barriers on the curves, 8 were under 0.1 eV, and the rest were 0.12 to 2.3 eV. So a high barrier or a small cross-section here doesn't show that the real capture is slow."}, "known_error": "A random sample, of 69 levels of 25 defects, was repeated in HSE06 in a cell about twice as large, at one k-point. In gaps over 2 eV the levels moved by 0.3% of the gap on average, the relaxation energies by 1.5% of their mean and the barriers by 5% of theirs. In narrower gaps those were 1.3%, 7% and 27%, the last mostly in a few cases. Cross-sections typically moved under twofold, but at worst by over 10⁵ (in Ge). By the later, fuller set of those repeats, about one in nine distances between the minima, and one in seven Huang–Rhys factors, moved by 10% or more. Searching 26 crossings in all coordinates changed their barriers by about 20% of their mean, and lowered 5 by over 0.1 eV. In a small cell, VASP's HSE06 repeated 172 sums of the two relaxation energies to 0.3% of their mean in the wider gaps, and to 0.5% in the narrower. In one more it ended in another electronic state, and was 55% higher. A barrier that rests on an extended curve is rough. Searching 61 defects again, with three times the random moves, found a lower state at 7 of their 183 stable charges (4%).", "definitions": "Q is the mass-weighted distance along the straight line from the higher charge's minimum (x = 0) to the lower's (x = 1). A charge's relaxation energy is its energy at the other's structure above its own minimum. Its phonon energy is from the cell's curvature along Q about that minimum, and its Huang–Rhys factor counts the phonons in its relaxation. A barrier on the curves is the least classical energy at which the two states meet, with the carrier at its band's edge. Tunnelling or a crossing off the line can make a real activation energy far lower, and a repulsive centre's field adds to it. Marcus's is (released − λ)²/4λ, for the mean relaxation energy λ, where the two are within twofold. A capture is inverted if it releases more than the final charge's relaxation energy. Light's energies are vertical ones, between the level and that band's edge. They're given where they lie in the gap and both charges keep the carrier on the defect, and don't show that it glows. A width is at half height, for a Gaussian. It takes one vibration along the line for all those in the cell, and so is narrower than they would give wherever soft and stiff ones both take part. A cross-section is for direct capture by many phonons alone, into one final structure, and is the coefficient over √(3kT/m), with the density-of-states mass. It leaves out capture through excited or hydrogen-like states, other vibrations, Auger capture and light, so a real one can be far larger. The carrier is taken to be in its band, though many oxides trap holes by themselves. A host's atom between the sites, with an empty site beside it, has sometimes just swung aside by about 1 Å, with its bonds whole. A small v is a vacancy.", "notes_with_values_in_HSE06_unless_they_name_another_method": ["In this host HSE06 traps a hole with no defect, about 0.12 eV from its band's edge. So a defect binds one only by as much as its level is deeper than that.", "Some of these results are doubtful; see the notes after them."], "band_gap_eV": {"HSE06": 2.6, "DD-r²SCAN": 3.52, "HISS": 3.55, "r²SCAN": 1.67}, "level_above_valence_band_eV": {"HSE06": 1.53, "DD-r²SCAN": 2.14, "HISS": 2.15, "r²SCAN": 0.89}, "distance_between_the_minima_u½Å": {"HSE06": 2.77, "DD-r²SCAN": 2.86, "HISS": 3.01, "r²SCAN": 2.49}, "longest_move_of_an_atom_Å": {"HSE06": 0.24, "DD-r²SCAN": 0.25, "HISS": 0.27, "r²SCAN": 0.2}, "part_of_each_relaxation_energy_from_ions_beyond_the_cell_eV": 0.22, "states": [{"charge": 1, "net_spin_μB": 1, "structure_in_HSE06": "One N lies on a 4-fold site of O, with 4 In at 2.15 to 2.55 Å. One H lies between the sites, with 1 O at 0.98 Å. Those two atoms are 3.82 Å apart.", "relaxation_energy_eV": {"HSE06": 0.95, "DD-r²SCAN": 1.06, "HISS": 1.17, "r²SCAN": 0.76}, "phonon_energy_meV": {"HSE06": 28, "DD-r²SCAN": 29, "HISS": 29, "r²SCAN": 28}, "Huang_Rhys_factor": {"HSE06": 29.0, "DD-r²SCAN": 32.0, "HISS": 36.0, "r²SCAN": 23.0}}, {"charge": 0, "net_spin_μB": 0, "structure_in_HSE06": "One N lies on a 4-fold site of O, with 4 In at 2.11 to 2.18 Å. One H lies between the sites, with 1 O at 0.98 Å. Those two atoms are 3.89 Å apart.", "relaxation_energy_eV": {"HSE06": 1.14, "DD-r²SCAN": 1.22, "HISS": 1.33, "r²SCAN": 0.94}, "phonon_energy_meV": {"HSE06": 36, "DD-r²SCAN": 37, "HISS": 37, "r²SCAN": 35}, "Huang_Rhys_factor": {"HSE06": 29.0, "DD-r²SCAN": 30.0, "HISS": 33.0, "r²SCAN": 24.0}}], "electron_capture": {"reaction": "N_O–H_i(+1) + e⁻ → N_O–H_i(0)", "centre": "attractive", "energy_released_eV": {"HSE06": 1.07, "DD-r²SCAN": 1.37, "HISS": 1.4, "r²SCAN": 0.78}, "barrier_on_the_curves_eV": {"HSE06": 0.0, "DD-r²SCAN": 0.01, "HISS": 0.0, "r²SCAN": 0.01}, "Marcus's_barrier_eV": {"HSE06": 0.0, "DD-r²SCAN": 0.01, "HISS": 0.0, "r²SCAN": 0.0}, "emitted_light_eV": {"DD-r²SCAN": 0.16, "HISS": 0.07}, "absorbed_light_that_frees_the_carrier_eV": {"HSE06": 2.02, "DD-r²SCAN": 2.43, "HISS": 2.56, "r²SCAN": 1.54}, "doubts_on_the_cross_section": "The coupling along the line is very weak, as it is where symmetry forbids it, so other vibrations, or a band just past the edge, may carry the capture. An attractive centre often captures much faster through its hydrogen-like states.", "direct_multiphonon_cross_section_at_300_K_cm²": {"HSE06": 6e-17, "DD-r²SCAN": 6.3e-17, "HISS": 7.2e-17, "r²SCAN": 3.8e-17}, "its_range_among_the_hybrids_in_decades": 0.1, "in_HSE06": {"coupling_eV_per_u½Å": 0.001, "coupling_taken_at": "N_O–H_i(0)", "Sommerfeld_factor_at_300_K": 7.3, "coefficient_at_300_K_cm³_per_s": 1.5e-09, "cross_section_cm²": {"150 K": 1.4e-16, "450 K": 3.4e-17}, "its_activation_energy_near_300_K_eV": -0.03}}, "hole_capture": {"reaction": "N_O–H_i(0) + h⁺ → N_O–H_i(+1)", "centre": "neutral", "energy_released_eV": {"HSE06": 1.53, "DD-r²SCAN": 2.14, "HISS": 2.15, "r²SCAN": 0.89}, "barrier_rests_on_an_extended_curve_in": "r²SCAN", "barrier_on_the_curves_eV": {"r²SCAN": 0.01}, "Marcus's_barrier_eV": {"HSE06": 0.06, "DD-r²SCAN": 0.22, "HISS": 0.16, "r²SCAN": 0.0}, "emitted_light_eV": {"HSE06": 0.58, "DD-r²SCAN": 1.09, "HISS": 0.98, "r²SCAN": 0.13}, "its_width_at_0_K_eV": {"HSE06": 0.42, "DD-r²SCAN": 0.45, "HISS": 0.47}, "absorbed_light_that_frees_the_carrier_eV": {"DD-r²SCAN": 3.36, "HISS": 3.48}, "direct_multiphonon_cross_section_at_300_K_cm²": {"HSE06": 4.6e-17, "DD-r²SCAN": 6e-20, "HISS": 7e-19, "r²SCAN": 9.6e-16}, "its_range_among_the_hybrids_in_decades": 2.9, "in_HSE06": {"coupling_eV_per_u½Å": 0.0048, "coupling_taken_at": "N_O–H_i(+1)", "Sommerfeld_factor_at_300_K": 1.0, "coefficient_at_300_K_cm³_per_s": 2.4e-10, "cross_section_cm²": {"150 K": 3.5e-17, "450 K": 6.8e-17}, "its_activation_energy_near_300_K_eV": 0.02}}, "agreement_between_methods": {"the_level_lies": {"in the gap's upper half": "HSE06, DD-r²SCAN, HISS and r²SCAN"}, "the_lower_barrier_on_the_curves_is": {"the electron's": "HSE06, DD-r²SCAN and HISS", "neither, within 0.05 eV or both too high": "r²SCAN"}, "the_electron's_capture_is": {"not inverted": "HSE06 and r²SCAN", "inverted": "DD-r²SCAN and HISS"}, "the_hole's_capture_is": {"inverted": "HSE06, DD-r²SCAN, HISS and r²SCAN"}, "range_of_λ_among_the_hybrids_as_percent_of_its_mean": 18}, "atoms_in_HSE06": {"orbital_that_takes_the_carrier": "By Löwdin's projections at x = 0.5 and one k-point, which can make like atoms differ, it has 64% on N1 (mostly p), 5% on O6 (mostly p) and 5% on In5 (mostly p), and 2% on the half of the atoms that is furthest from the defect.", "bonds_and_near_distances_that_change_most_Å_from_+1_to_0": ["In5–N1 2.549 → 2.181", "In5–O8 2.166 → 2.252", "In5–O7 2.176 → 2.258", "O6–In10 2.235 → 2.163", "In8–O7 2.166 → 2.098", "In9–O7 2.255 → 2.188"], "columns": "atom | place at x = 0, in Å from the defect's middle | move to x = 1, in Å | moments at x = 0 and 1, in μB | Bader charges likewise", "nearest_atoms": ["N1 | 0.07 -0.68 -1.78 | 0.10 0.16 -0.15 | 0.74 0.00 | -1.16 -1.54", "H1 | -0.07 0.68 1.78 | -0.02 0.01 -0.03 | 0.00 0.00 | 0.60 0.60", "O1 | 0.32 0.09 1.11 | 0.00 0.00 0.00 | 0.00 0.00 | -1.32 -1.32", "O2 | 0.51 1.83 3.01 | 0.00 0.01 0.00 | 0.00 0.00 | -1.33 -1.33", "In1 | 1.76 -1.41 -0.68 | -0.05 0.04 -0.08 | 0.01 0.00 | 1.91 1.87", "In2 | -0.93 0.88 -0.68 | 0.02 -0.03 -0.06 | 0.02 0.00 | 1.92 1.90", "In3 | -0.83 -1.66 -3.52 | 0.03 0.03 0.06 | 0.01 0.00 | 1.93 1.90", "In4 | 2.18 0.92 1.96 | -0.01 -0.01 -0.02 | 0.00 0.00 | 1.97 1.97", "O3 | -1.81 -0.53 3.12 | 0.01 0.00 -0.01 | 0.00 0.00 | -1.31 -1.32", "In5 | 1.42 0.94 -3.21 | -0.07 -0.08 0.07 | 0.04 0.00 | 1.94 1.91", "In6 | -0.93 -1.74 1.62 | 0.01 0.01 -0.02 | 0.00 0.00 | 1.98 1.97", "O4 | -1.80 2.28 0.71 | 0.01 -0.02 -0.01 | 0.00 0.00 | -1.31 -1.32", "O5 | -1.81 -2.77 -1.95 | -0.03 -0.03 0.00 | 0.04 0.00 | -1.30 -1.31", "In7 | -0.85 0.90 4.49 | 0.01 0.00 -0.01 | 0.00 0.00 | 1.98 1.97", "O6 | 2.88 -0.10 -2.09 | 0.12 0.00 -0.01 | 0.04 0.00 | -1.30 -1.32", "O7 | 0.60 2.17 -1.62 | -0.03 0.12 0.04 | 0.03 0.00 | -1.30 -1.32", "O8 | 0.61 -0.43 -4.68 | -0.03 -0.03 -0.12 | 0.02 0.00 | -1.30 -1.32", "In8 | 1.70 3.76 -0.63 | 0.00 0.02 0.01 | 0.00 0.00 | 1.97 1.97", "In9 | -0.83 3.43 -2.83 | 0.01 0.01 0.01 | 0.00 0.00 | 1.97 1.97", "In10 | 4.27 -1.67 -2.85 | 0.02 0.00 0.01 | 0.00 0.00 | 1.97 1.97"]}, "curves_in_HSE06": {"columns": "x | Q in u½Å | the cell's energy in eV above its own minimum, of N_O–H_i(+1) | of N_O–H_i(0). Brackets mark a point that the curve leaves out, as one charge's electrons are changing their state there or before it, and a dash one that wasn't obtained.", "points": ["-1.90 | -5.26 | 2.597 | –", "-1.39 | -3.86 | 1.399 | (3.683)", "-0.91 | -2.52 | 0.600 | (2.651)", "-0.44 | -1.22 | 0.140 | 1.705", "0.00 | 0.00 | 0.000 | 0.915", "0.25 | 0.69 | 0.045 | 0.546", "0.50 | 1.38 | 0.181 | 0.258", "0.75 | 2.08 | 0.408 | 0.069", "1.00 | 2.77 | 0.729 | 0.000", "1.36 | 3.77 | 1.370 | 0.175", "1.66 | 4.59 | (2.082) | 0.641", "1.93 | 5.36 | – | 1.448", "2.19 | 6.08 | – | 2.659"]}, "host_crystal": {"primitive_cell_Å": ["5.0785 5.0785 5.0785", "5.0785 -5.0785 -5.0785", "-5.0785 5.0785 -5.0785"], "supercell_matrix": [[-1, 1, 0], [-1, -1, -2], [-1, -2, -1]], "nearest_image_Å": 14.4, "means_over_directions_in_r²SCAN": {"optical_permittivity": 4.31, "static_permittivity": 10.5, "mean_longitudinal_optical_phonon_meV": 70}, "masses_of_one_band_and_valley_in_HSE06": {"electron": {"density_of_states": 0.22, "harmonic_mean": 0.22}, "hole": {"density_of_states": 5.0, "harmonic_mean": 4.4}}}, "notes_on_the_results": {"notes_with_values_in_HSE06_unless_they_name_another_method": ["N_O–H_i(+1) is never the lowest charge (a negative U), by at least 0.20 eV: +3 and 0 are equal at 1.11 eV from the valence band's edge.", "This N_O–H_i(0) lies 0.63 eV above the lowest that was found at that charge, and so is metastable. The level between the two charges' lowest states is at 0.90 eV from the valence band's edge."]}, "run_times": ["HSE06 relaxation and search for lower electronic states in our DFT code, 4 runs (161 atoms): 24 to 33 s each on one H100.", "HSE06 in our DFT code: both charges' relaxations, the points of both curves, and the searches for lower electronic states (161 atoms): 225 s on one H100.", "HSE06 relaxation of the perfect supercell, and band edges in the primitive cell, in our DFT code (160 atoms): 18 s on one H200.", "HSE06 electron–phonon couplings with the band edges in our DFT code (161 atoms): 259 s on one H100.", "DD-r²SCAN in our DFT code: both charges' relaxations, the points of both curves, and the searches for lower electronic states (161 atoms): 298 s on one H100.", "DD-r²SCAN relaxation of the perfect supercell, and band edges in the primitive cell, in our DFT code (160 atoms): 17 s on one H100.", "HISS in our DFT code: both charges' relaxations, the points of both curves, and the searches for lower electronic states (161 atoms): 300 s on one H100.", "HISS relaxation of the perfect supercell, and band edges in the primitive cell, in our DFT code (160 atoms): 38 s on one H200.", "r²SCAN in our DFT code: both charges' relaxations, the points of both curves, and the searches for lower electronic states (161 atoms): 1,155 s on 32 vCPUs (AMD EPYC 9755).", "r²SCAN relaxation of the perfect supercell, and band edges in the primitive cell, in our DFT code (160 atoms): 28 s on 32 vCPUs (AMD EPYC)."]}